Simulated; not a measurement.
{"formula": "Zr4BiSb", "space_group": "I4mm", "property": "optical response and colour of a metal", "method": {"name": "r²SCAN", "program": "dft", "known_error": "In our tests on 21 metals, its reflectance near 633 nm missed the measured one by 4 percentage points in the median, but by 19 to 28 in copper, TiN and AuAl₂, and in an earlier test by 38 in VN."}, "notes": ["The spectrum is that of independent particles, without local fields or spin–orbit coupling. The free electrons' damping isn't calculated, but taken as 0.1 eV. The transitions between bands are smeared by 0.1 eV, and their lifetimes, which would smooth peaks and dips, are left out.", "A reflectance is a flat surface's at normal incidence, and the colour is that of its mirror reflection in daylight. They and ε are means over polarisations. The film is free-standing and has that mean ε, and the sunlight is AM1.5G. The sphere is far smaller than the wavelength, and a value for a range is a mean over photon energy.", "The lowest plasmon is taken as the first energy at which ε₁ rises through zero with an ε₂ under 2, or under 5 if that zero is sharp. The strongest peak of energy loss can lie far higher. Over 8 eV ε₁ often grazes zero, so the plasmon can be many eV wide, and another zero could have counted. Its energy hasn't been tested against measurement."], "values": {"unscreened_plasma_energy_of_free_electrons_eV": 3.52, "least_unscreened_plasma_energy_over_polarisations_eV": 2.38, "polarisation_of_plasmon_and_onset": "across c", "lowest_plasmon_eV": 16.91, "interband_onset_eV": null, "reflectance_percent": {"450 nm": 39, "550 nm": 46, "633 nm": 52, "650 nm": 53}, "permittivity_at_633_nm": {"ε1": -1.9, "ε2": 15}, "interband_ε2": {"0.5 eV": 43, "0.75 eV": 36, "1 eV": 31, "1.25 eV": 26, "1.5 eV": 27, "2 eV": 15, "3 eV": 12, "5 eV": 13}, "plasmonic_quality_−ε1/ε2_at_633_nm": 0.12, "colour_CIELAB": {"L*": 74, "a*": 2, "b*": 7, "C*": 7}, "sunlight_absorbed_by_an_opaque_piece_percent": 46, "daylight_through_a_10_nm_film_percent": 33, "width_of_hyperbolic_range_eV": 0.0, "absorption_of_a_small_sphere_in_water_um2_per_um3": {"400 to 700 nm": 17, "700 to 1350 nm": 5.4}, "mean_interband_ε2_from_800_to_2500_nm": 32}, "structure": {"cell": {"a": 4.169, "c": 16.069}, "sites": [["Zr", "2a", 0, 0, 0], ["Zr", "2a", 0, 0, 0.3528], ["Zr", "4b", 0, 0.5, 0.1712], ["Bi", "2a", 0, 0, 0.813], ["Sb", "2a", 0, 0, 0.5352]], "relaxed_in": "r²SCAN", "starting_structure": "a calculated one from the Open Quantum Materials Database"}, "ground_state": {"method": "r²SCAN", "program": "dft", "energy_above_hull_meV_per_atom": 0, "magnetic_order": "none"}, "notes_on_the_results": {"notes": ["The free electrons' plasma energy is 3.52 eV (4.0 across c and 2.4 along c). The plasmon is given for light polarised across c, where the crystal conducts best. That polarisation's ε₁ first rises through zero at 2.08 eV, but with an ε₂ of 13 that is too damped to count as a plasmon. The lowest zero that is sharp, or has little loss, is the plasmon at 16.91 eV.", "Up to 8 eV, the mean ε₂ of the transitions between bands has a local peak of 14 at 5.2 eV. For light polarised across c, the ε₂ of the transitions between bands is already over 1 at 0.3 eV, the lowest energy that is looked at, so no onset is given. A clear window, in which it stays under 1 just above the plasmon, is looked for only where the plasmon lies under 5 eV.", "At 633 nm, depending on the polarisation, it reflects 50% across c and 56% along c, a contrast of 6 points.", "The absorption of a small sphere of it in water has no strong, clear peak between 0.5 and 5 eV, but rises to 35 μm² per μm³ by 5 eV. The sphere's plasmon needs ε₁ near −3.5 and a small ε₂.", "From 0.56 eV to 1.58 eV, ε₁ is negative for one polarisation and positive for another, and that is the widest of several such stretches. But to count as hyperbolic it has to be larger in size than ε₂ in both, and no such range is 0.05 eV wide. Within that stretch it comes nearest at 1.12 eV, where ε is −7.0 + 30i across c and 13 + 27i along c."]}, "run_times": {"this_property": ["r²SCAN single point with independent-particle optics (6 atoms, 512 k-points, 101 bands, k·p interpolation between the k-points): 80 s on 4 vCPUs (AMD EPYC)."]}}